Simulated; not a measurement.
{"formula": "RbLaHgSe3", "space_group": "Cmcm", "property": "relaxed structure and formation energy", "method": {"name": "r²SCAN+rVV10", "program": "dft"}, "notes": ["A learned potential took the relaxation's first steps, and DFT finished it. No distortion of lower symmetry was looked for, except any that an order of spins or orbitals brings, so the crystal may be unstable against one.", "The values with spin–orbit coupling rest on a further run, with no atom moved. All the others leave it out.", "The hull is built from a list of measured and predicted phases of these elements, in the same method. Most of those were relaxed by a learned potential and then loosely by DFT, which in a few left the potential's cell as it was.", "A label such as Se1 counts that element's sites, in the structure's order.", "Our list of phases has no other structure of this formula, so none was compared.", "The gap in r²SCAN+rVV10 is typically 20 to 30% too narrow, by our tests.", "With spin–orbit coupling a gap in r²SCAN+rVV10 is usually too narrow, so it needn't be nearer the real one than the gap without."], "structure": {"cell": {"a": 4.405, "b": 14.94, "c": 11.417}, "sites": [["Rb", "4c", 0, 0.2543, 0.25], ["La", "4a", 0, 0, 0], ["Hg", "4c", 0, 0.5433, 0.25], ["Se", "4c", 0, 0.9309, 0.25], ["Se", "8f", 0, 0.367, 0.5539]], "relaxed_in": "r²SCAN+rVV10", "before_relaxation": {"source": "a calculated one from the Alexandria database", "space_group": "Cmcm", "cell": {"a": 4.452, "b": 15.561, "c": 11.541}, "sites": [["Rb", "4c", 0, 0.2531, 0.25], ["La", "4a", 0, 0, 0], ["Hg", "4c", 0, 0.5402, 0.25], ["Se", "4c", 0, 0.9314, 0.25], ["Se", "8f", 0, 0.3726, 0.5536]]}}, "values": {"formation_energy_eV_per_atom": -1.484, "energy_above_hull_meV_per_atom": 0, "cohesive_energy_eV_per_atom": 3.8, "band_gap_eV": 1.73, "gap_is_direct": true, "least_direct_gap_eV": 1.73, "density_g_per_cm3": 5.85, "volume_Å3_per_atom": 31.3, "magnetic_order": "none", "formation_energy_with_spin_orbit_eV_per_atom": -1.493, "band_gap_with_spin_orbit_eV": 1.6, "least_direct_gap_with_spin_orbit_eV": 1.6, "dimensions_of_bonding": 3, "is_polar": false, "nearest_neighbours_Å": {"Hg–Se": 2.61, "La–Se": 3.03, "Rb–Se": 3.44}, "neighbours": {"Rb": "8 Se (2 at 3.44, 4 at 3.63 and 2 at 3.86 Å) and 2 Hg at 3.85 Å", "La": "6 Se (4 at 3.03 and 2 at 3.04 Å) [LaSe₆ octahedron, angles 87 to 93°]", "Hg": "4 Se (2 at 2.61 and 2 at 2.77 Å) [HgSe₄ tetrahedron, angles 105 to 118°]", "Se1": "2 Hg at 2.77 Å, 2 La at 3.04 Å and 2 Rb at 3.44 Å", "Se2": "1 Hg at 2.61 Å, 2 La at 3.03 Å and 3 Rb (2 at 3.63 and 1 at 3.86 Å)"}, "shortest_distances_of_other_pairs_Å": {"La–Hg": 3.66}, "lowest_mixture_of_other_formulas": [{"formula": "RbLaSe2", "space_group": "R-3m", "share_of_atoms": 0.667, "formation_energy_eV_per_atom": -2.088, "structure_is_from": "the Materials Project"}, {"formula": "HgSe", "space_group": "P3_221", "share_of_atoms": 0.333, "formation_energy_eV_per_atom": -0.254, "structure_is_from": "the Materials Project"}], "energy_above_that_mixture_meV_per_atom": -8}, "notes_on_the_results": {"notes": ["Through its 6 Se, La shares edges with 2 La and 4 Hg, and corners with 2 La (La–Se–La 140°). Through its 4 Se, Hg shares edges with 4 La, and corners with 2 Hg (Hg–Se–Hg 105°). That count leaves out Rb.", "The formation energy is relative to bcc Rb, double hcp La, solid Hg and trigonal Se.", "The HgSe in the mixture lies 24 meV per atom below its usual form, which is in space group F-43m (COD 9000047).", "No moments survive from a start with parallel spins.", "The band gap is direct, at Γ."], "on_the_method": {"known_error": "On compounds with a large volume per atom in our tests, it missed measured formation enthalpies by 0.06 eV per atom and volumes by 1.7% on average. Its competing phases and elements may have used any of our builds. Put on one zero, their energies agreed within 0.13 meV per atom in nine of ten, but about one magnetic run in fifty ended in another state."}}, "run_times": {"relaxation_and_ground_state": ["The learned potential PET-MAD, first guess at the structure, which DFT may not use (12 atoms): 11 s on 4 vCPUs (AMD EPYC).", "r²SCAN+rVV10 single point, 3 runs (12 atoms): from 10 s (24 k-points) to 28 s (24 k-points, spin-polarised) on 4 vCPUs (Intel Xeon), summing to 62 s.", "r²SCAN+rVV10 relaxation (12 atoms, 24 k-points, 7 steps): 55 s on 4 vCPUs (Intel Xeon).", "r²SCAN+rVV10 single point with band energies (12 atoms, 24 k-points, bands at 56 k-points): 14 s on 16 vCPUs (Intel Xeon).", "r²SCAN+rVV10 single point with band energies (12 atoms, 24 k-points, bands at 4 k-points): 12 s on 4 vCPUs (Intel Xeon).", "r²SCAN+rVV10+SOC single point with band energies, 2 runs (12 atoms, 24 k-points): 10 s (bands at 10 k-points) and 28 s (with a search for the band edges over many further k-points) on 16 vCPUs.", "Together these used 23 vCPU-minutes."]}}